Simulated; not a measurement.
{"formula": "U3Si2", "space_group": "P4/mbm", "property": "orbital make-up of the electronic states", "method": {"name": "r²SCAN, with Löwdin's projections of the states", "program": "our DFT code", "known_error": "In our tests on 61 crystals, our DFT code and VASP agreed within 0.05 eV on a centre and 1 point on a share nine times in ten, but another choice of orbitals often changes a share by 10 to 60% of itself, and typically moves a centre by 0.1 eV, or by 0.3 for an early metal's d and 0.7 for a metal's p."}, "notes": ["Our DFT code projects the states on free atoms' orbitals, made orthogonal by Löwdin's method, and our own script averages over energy, so counts and shares are approximate.", "A shell's centre is the mean energy of the middle 80% of its filled states, over all its element's atoms, and its marks are the means around their 10% and 90% points. Its count includes its share of the bonds, so a formally empty shell has one too.", "Energies are from the Fermi level, and states are counted down to −12 eV, or −17 for U 6d and Si 3p. A shell may have gaps between its marks, so its centre is a mean and needn't be a level. Weight in a distant band can pull a mark far out, and the centre too.", "In reality the 5f states of U are much changed by spin–orbit coupling and by correlation, which are left out, so their figures are only a rough guide.", "Densities of states are of both spins, and are converged to about 5%, except beside narrow peaks and in dips. Those at the Fermi level are averaged over about 0.1 eV, so beside a steep edge they take in its tail.", "The rest of the states lies in shells that aren't named, such as most elements' outer s, or in no orbital, as between the atoms. Most metals' empty p shells aren't projected on, so their neighbours' counts and shares take in part of that weight.", "The d shell of U is wide enough to take in part of the neighbours' states, so its weight in the filled states and at the Fermi level can be too high.", "The remaining notes are on the crystal's structure and ground state.", "A partly filled 5f shell has several states in r²SCAN, and a calculation can end in one that is up to 0.1 eV per atom above the lowest, with another gap and another ranking of the magnetic orders. In our tests, r²SCAN's volumes for metals with moments on uranium ran from 4% too small to 7% too large.", "DFT can miss strong correlation in the 5f bands of uranium, so the real states at the Fermi level may be quite different.", "r²SCAN can give a metal moments that are too large, or that the real one lacks, and can choose the wrong order."], "caution": "The crystal's structure or ground state is in some doubt; see the notes after the results.", "structure": {"cell": {"a": 7.422, "c": 3.973}, "sites": [["U", "2a", 0, 0, 0], ["U", "4h", 0.1814, 0.6814, 0.5], ["Si", "4g", 0.3858, 0.8858, 0]], "relaxed_in": "r²SCAN", "starting_structure": "a calculated one from the Materials Project"}, "values": {"filled_shells": {"U 6d": {"electrons_per_atom": 2.8, "centre_eV": -2.04, "lower_mark_eV": -6.2, "upper_mark_eV": -0.4}, "U 5f": {"electrons_per_atom": 2.8, "centre_eV": -0.66, "lower_mark_eV": -1.8, "upper_mark_eV": -0.2}, "Si 3p": {"electrons_per_atom": 2.5, "centre_eV": -2.53, "lower_mark_eV": -5.1, "upper_mark_eV": -1.0}}, "states_at_the_fermi_level_per_eV_per_atom": 1.19, "mean_states_per_eV_per_atom_in_ranges_from_the_fermi_level": {"−1.5 to 0 eV": 1.68, "−0.3 to 0 eV": 1.35, "0 to 0.3 eV": 0.99, "0 to 1.5 eV": 2.13}, "shares_at_the_fermi_level_percent": {"U 5f": 58, "U 6d": 31, "Si 3p": 6, "the rest": 5}, "states_at_the_fermi_level_per_eV_per_atom_of_its_element": {"U 6d": 0.61, "U 5f": 1.15, "Si 3p": 0.19}}, "ground_state": {"method": "r²SCAN", "program": "our DFT code", "energy_above_hull_meV_per_atom": 96, "magnetic_order": "antiferromagnetic"}, "notes_on_the_results": {"notes": ["Within 1.5 eV of the Fermi level the density of states, per eV and atom and averaged over about 0.1 eV, is highest (3.50) at +1.40 eV. Within 1.5 eV of the Fermi level it is lowest (1.03) at +0.20 eV.", "The remaining notes are on the crystal's structure and ground state.", "The ground state's moments on uranium are the spins alone, without the orbital moments that spin–orbit coupling brings. The real moments on uranium, and their order, may be quite different, and in many such metals they vanish.", "Against the structure on which the magnetic orders were first compared, the lowest one's relaxation strains the crystal by up to 2.1% and shifts atoms by up to 0.05 Å."]}, "run_times": {"this_property": ["Our DFT code, r²SCAN single point with density of states (20 atoms, 5×5×5 k-mesh, 9×9×9 k-mesh for the density of states, spin-polarised): 4.4 min on 16 vCPUs (AMD EPYC)."]}}